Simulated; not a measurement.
{"formula": "N", "space_group": "R-3c", "property": "effective masses", "method": {"name": "r²SCAN+rVV10 without spin–orbit coupling or phonons, as the bare bands' conductivity masses, averaged over each edge's carriers at 300 K", "program": "The DFT code and BoltzTraP2 26.3.1"}, "notes": ["A carrier's mass is the harmonic mean over directions.", "The distance to the next band is the least at one k-point, among the states within 0.1 eV of the edge.", "Coordinates of k are in the reciprocal axes of the conventional cell.", "The remaining notes are on the crystal's structure and ground state.", "In a crystal of molecules, the gap in r²SCAN+rVV10 was typically 35 to 45% narrower than by G₀W₀ in our tests."], "structure": {"cell": {"a": 9.321, "c": 12.86}, "sites": [["N", "12c", 0, 0, 0.0425], ["N", "36f", 0.0557, 0.2665, 0.2258]], "relaxed_in": "r²SCAN+rVV10", "starting_structure": "a calculated one from the Materials Project"}, "values": {"electron_mass_mₑ": 3.9, "electron_masses_by_direction_mₑ": {"in the ab plane": 10, "along c": 1.7}, "electron_density_of_states_mass_mₑ": 11, "effective_density_of_conduction_states_at_300_K_per_cm3": 9.6e+20, "conduction_bottom_at": "zone-boundary point k = (0, 0.5, 1)", "distance_to_the_next_conduction_band_eV": 0.08, "hole_mass_mₑ": 8.0, "hole_masses_by_direction_mₑ": {"in the ab plane": 14, "along c": 4.4}, "hole_density_of_states_mass_mₑ": 7.2, "effective_density_of_valence_states_at_300_K_per_cm3": 4.9e+20, "valence_top_at": "Γ", "distance_to_the_next_valence_band_eV": 0.01}, "ground_state": {"method": "r²SCAN+rVV10", "program": "dft", "energy_above_hull_meV_per_atom": 0, "magnetic_order": "none"}, "notes_on_the_results": {"on_the_method": {"known_error": "We have no test on crystals of molecules or on bands as narrow as its electrons' and holes', whose masses depend strongly on the functional, and whose real carriers often hop as small polarons."}}, "run_times": {"this_property": ["r²SCAN+rVV10 single point with band energies, 6 runs (16 atoms, 32 k-points): from 4 s (bands at 26 k-points) to 35 s (bands at 320 k-points) on 16 vCPUs, summing to 71 s.", "r²SCAN+rVV10 single point with band energies (16 atoms, 32 k-points, bands at 1 k-point): 8 s on 4 vCPUs (Intel Xeon).", "BoltzTraP2, band interpolation and Boltzmann transport (16 atoms, 13 bands, 473 irreducible k-points): 21 s on 4 vCPUs (AMD EPYC).", "Together these used 21 vCPU-minutes."]}}